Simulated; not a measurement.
{"reaction": "Cu(iPr-amd)2 → Cu(iPr-amd) + iPr-amd", "what": "Loss of iPr-amd from bis(N,N'-diisopropylacetamidinato)copper as a radical, in the gas", "ligands": {"iPr-amd": "N,N'-diisopropylacetamidinato"}, "about": "Each species is calculated as one uncharged molecule in vacuum, in its lowest form found, whatever its form in a real solid, liquid or vapour. Molecules are chosen to fill series, and some have never been made.", "series": ["Loss of iPr-amd from M(iPr-amd)2 as a radical, in the gas", "Loss of X from CuX2 as a radical, in the gas"], "method": {"program": "The DFT code, in Gaussian basis sets, with all electrons and scalar relativity (X2C).", "structures": "Shapes, conformers and spins were searched with the learned potential OrbMol-v2. The lowest few of each spin were then relaxed in PBE0-D3(BJ), which also gave the harmonic vibrations. That used x2c-TZVPPall on C and H, and the energies' basis on other atoms.", "energies": "Single points on those structures, each with a search for lower electronic states, in x2c-TZVPPall (quadruple zeta from K on) with added diffuse functions, and with no counterpoise correction. Open shells are unrestricted, and so is a singlet where that lowers it. Each species has the spin that is lowest in ωB97M-V, which is the main method. ωB97M(2) is a double hybrid. Its second-order term can fail badly for a partly filled d shell, above all in the first row.", "thermal_terms": "An ideal gas at 1 bar, of rigid rotors with PBE0-D3(BJ)'s unscaled harmonic vibrations. The entropy of modes under about 100 cm⁻¹ is damped by Grimme's formula. Only one conformer counts, so entropies and free energies of floppy molecules are rough. All the methods share these terms, and the spin–orbit shift.", "charges_and_bond_orders": "Intrinsic charges and spin populations come from the DFT code's own form of intrinsic atomic orbitals, and bond orders are Wiberg–Mayer indices in similar orbitals.", "spin_orbit_coupling": "Only degenerate radicals' first-order lowering is counted, from their PBE0 orbitals, or for a free atom from the DFT code's built-in PBE atom."}, "check_against_measurements": "This reaction counts as unchecked, as the check had too few cases like it. On 30 measured transition metals' bond enthalpies (nearly all to F, Cl or methyl, and none of them to Zr or Hf), ωB97M-V is off by a mean of 18 kJ/mol (4.8%), and passes the marks that were set beforehand.", "check_of_the_search": "Of 139 random reactions that were searched again, with 2.5 times the effort and other random starts, 0 of 263 species and 2 of 32 saddles came out over 4 kJ/mol lower. The largest fall in a barrier was 41 kJ/mol (13%). The reaction enthalpies moved by a mean of 0.1 kJ/mol (0.04%). That leaves out 1 whose repeat hadn't ended.", "products_less_reactants": {"enthalpy_at_298_K_kJ_per_mol": {"ωB97M-V": 264.1, "PBE0-D3(BJ)": 275.6, "r²SCAN-D4": 285.3, "ωB97M(2)": 253.1}, "agreement": "The 4 values agree on its sign. They span 32 kJ/mol, or 12% of ωB97M-V's.", "its_parts_kJ_per_mol": {"ωB97M-V electronic energy": 275.5, "spin–orbit shift": 0.0, "PBE0-D3(BJ) zero-point energy": -10.9, "heating to 298 K": -0.6}, "PBE0-D3(BJ)_entropy_at_298_K_J_per_mol_K": 212, "ωB97M-V_Gibbs_energy_at_1_bar_kJ_per_mol": {"298 K": 201, "500 K": 155, "700 K": 109}, "D3(BJ)_dispersion's_part_of_PBE0's_value_kJ_per_mol": 33.5}, "the_broken_bond_in_PBE0-D3(BJ)": {"ligand": "iPr-amd", "binds": "by 2 of its 2 possible donor atoms", "distances_Å": {"Cu–N": [1.982, 2.01]}, "sum_of_those_bonds'_orders": 0.65, "ligand's_intrinsic_charge_e": -0.57, "ligand's_Bader_charge_e": -0.54, "electronic_energy_to_part_the_unrelaxed_fragments_kJ_per_mol": 334, "their_relaxation_afterwards_kJ_per_mol": {"the rest": -8, "the ligand": -39}}, "ceilings_on_the_rate": {"method": "A rough ceiling, as no path was searched: the equilibrium constant, times the rate at which the two products would rejoin if every collision of hard spheres 5 Å across did so, and at most kT/h. A barrier to rejoining, a change of spin or the need to line up makes the real rate lower, perhaps by powers of ten. It's the forward rate alone, in the high-pressure limit, so a small molecule at a reactor's pressure can be far slower, and a surface far faster. The rates aren't checked against measurements, and an error of 10 kJ/mol changes one 8-fold at 300 °C. The methods share their entropies, whose error can be tenfold too, and isn't in the spread.", "200 °C": {"log10_of_the_rate_per_s": {"ωB97M-V": -8.2, "PBE0-D3(BJ)": -9.4, "r²SCAN-D4": -10.5, "ωB97M(2)": -6.9}, "spread_across_methods_in_powers_of_ten": 3.6, "in_ωB97M-V": {"set_by": "the products' parting", "ΔH_kJ_per_mol": 262, "log10_of_the_prefactor_of_exp(−ΔH/RT)_per_s": 20.8}}, "300 °C": {"log10_of_the_rate_per_s": {"ωB97M-V": -3.0, "PBE0-D3(BJ)": -4.1, "r²SCAN-D4": -5.0, "ωB97M(2)": -2.0}, "spread_across_methods_in_powers_of_ten": 2.9, "in_ωB97M-V": {"set_by": "the products' parting", "ΔH_kJ_per_mol": 261, "log10_of_the_prefactor_of_exp(−ΔH/RT)_per_s": 20.8}}, "400 °C": {"log10_of_the_rate_per_s": {"ωB97M-V": 0.6, "PBE0-D3(BJ)": -0.3, "r²SCAN-D4": -1.1, "ωB97M(2)": 1.4}, "spread_across_methods_in_powers_of_ten": 2.5, "in_ωB97M-V": {"set_by": "the products' parting", "ΔH_kJ_per_mol": 260, "log10_of_the_prefactor_of_exp(−ΔH/RT)_per_s": 20.7}}}, "species": [{"species": "Cu(iPr-amd)2", "name": "bis(N,N'-diisopropylacetamidinato)copper", "formula": "C16H34CuN4", "spin": "doublet", "⟨S²⟩_in_ωB97M-V": 0.753, "starts_relaxed": {"by the learned potential": 52, "by DFT, until clearly higher": 2}, "in_PBE0-D3(BJ)": {"bonds_to_the_centre": [{"ligand": "iPr-amd", "count": 2, "binds": "by 2 of its 2 possible donor atoms", "distances_Å": {"Cu–N": [1.982, 2.01]}, "sum_of_those_bonds'_orders": 0.65, "ligand's_intrinsic_charge_e": -0.57}], "angles_degrees": {"N–Cu–N": [66, 117, 159, 165]}, "centre's_charge_e": {"intrinsic": 1.15, "Bader": 1.08}, "centre's_intrinsic_spin_population": 0.65, "dipole_moment_D": 0.62, "highest_filled_level_eV": -5.36, "orbital_gap_eV": 3.93, "zero_point_energy_kJ_per_mol": 1281.8, "entropy_at_298_K_J_per_mol_K": 750, "strongest_harmonic_infrared_bands_[cm⁻¹,km/mol]": [[1464, 149], [1596, 1149], [3044, 140], [3122, 223], [3130, 242]], "atoms_Å": "Cu 0.000 0.000 0.000; C -2.683 1.913 1.435; C -1.709 2.696 0.568; C -2.368 3.177 -0.719; N -0.554 1.879 0.300; C 0.700 2.293 0.276; C 1.128 3.728 0.318; N 1.541 1.277 0.187; C 2.929 1.413 -0.178; C 3.178 0.760 -1.532; C 3.837 0.822 0.890; H -2.969 0.984 0.938; H -3.588 2.492 1.633; H -2.221 1.652 2.388; H -1.407 3.583 1.141; H -3.242 3.797 -0.507; H -1.668 3.761 -1.318; H -2.691 2.325 -1.320; H 1.444 4.051 -0.676; H 0.316 4.378 0.636; H 1.972 3.864 0.995; H 3.180 2.477 -0.272; H 4.229 0.829 -1.822; H 2.899 -0.296 -1.494; H 2.573 1.236 -2.307; H 3.649 -0.247 1.001; H 4.889 0.956 0.629; H 3.655 1.295 1.857; C 1.618 -2.277 2.262; C 1.289 -2.839 0.887; C 2.553 -3.113 0.080; N 0.409 -1.929 0.202; C -0.620 -2.266 -0.554; C -0.930 -3.661 -1.004; N -1.339 -1.208 -0.888; C -2.316 -1.204 -1.948; C -3.680 -0.767 -1.434; C -1.845 -0.306 -3.086; H 2.310 -2.929 2.799; H 2.073 -1.290 2.168; H 0.709 -2.169 2.857; H 0.778 -3.798 1.043; H 2.306 -3.543 -0.892; H 3.099 -2.185 -0.095; H 3.215 -3.806 0.606; H -1.995 -3.873 -0.912; H -0.656 -3.782 -2.055; H -0.375 -4.399 -0.430; H -2.425 -2.219 -2.350; H -4.427 -0.797 -2.231; H -3.635 0.253 -1.051; H -4.013 -1.415 -0.621; H -1.684 0.710 -2.717; H -0.900 -0.666 -3.495; H -2.580 -0.267 -3.893"}}, {"species": "Cu(iPr-amd)", "name": "(N,N'-diisopropylacetamidinato)copper", "formula": "C8H17CuN2", "spin": "singlet", "spins_tried": ["singlet", "triplet"], "starts_relaxed": {"by the learned potential": 38, "by DFT, until clearly higher": 3}, "in_PBE0-D3(BJ)": {"bonds_to_the_centre": [{"ligand": "iPr-amd", "count": 1, "binds": "by 2 of its 2 possible donor atoms", "distances_Å": {"Cu–N": [1.995, 2.003]}, "sum_of_those_bonds'_orders": 0.69, "ligand's_intrinsic_charge_e": -0.6}], "angles_degrees": {"N–Cu–N": [68]}, "centre's_charge_e": {"intrinsic": 0.6, "Bader": 0.56}, "dipole_moment_D": 0.06, "highest_filled_level_eV": -5.2, "orbital_gap_eV": 3.66, "zero_point_energy_kJ_per_mol": 638.2, "entropy_at_298_K_J_per_mol_K": 495, "strongest_harmonic_infrared_bands_[cm⁻¹,km/mol]": [[1353, 90], [1461, 129], [1556, 738], [3039, 112], [3117, 127]], "atoms_Å": "Cu 0.000 0.000 0.000; C 2.492 3.064 0.922; C 2.680 1.562 1.103; C 2.398 1.152 2.538; N 1.817 0.810 0.230; C 2.050 0.577 -1.053; C 3.333 0.939 -1.745; N 1.049 -0.004 -1.697; C 1.126 -0.472 -3.056; C 1.573 -1.929 -3.113; C -0.230 -0.299 -3.720; H 2.724 3.369 -0.100; H 1.452 3.332 1.123; H 3.132 3.631 1.603; H 3.734 1.321 0.899; H 2.557 0.080 2.670; H 1.358 1.373 2.790; H 3.042 1.690 3.236; H 3.143 1.698 -2.507; H 3.752 0.069 -2.251; H 4.074 1.328 -1.052; H 1.851 0.129 -3.622; H 1.626 -2.291 -4.143; H 0.863 -2.554 -2.564; H 2.554 -2.058 -2.652; H -0.212 -0.648 -4.754; H -0.533 0.749 -3.708; H -0.984 -0.874 -3.176"}}, {"species": "iPr-amd", "name": "the neutral radical of the N,N'-diisopropylacetamidinato ligand", "formula": "C8H17N2", "smiles": "CC([N]C(C)C)=NC(C)C", "spin": "doublet", "⟨S²⟩_in_ωB97M-V": 0.785}], "run_times": ["search over shapes, conformers and spins, with the learned potential OrbMol-v2, 3 runs (27 to 55 atoms): 97 to 485 s each on 4 vCPUs (AMD EPYC, Intel Xeon).", "PBE0-D3(BJ) relaxations and vibrations, in the DFT code (55 atoms): 1,895 s on 32 vCPUs (AMD EPYC).", "single points in four functionals, with PBE0's charges and bond orders, in the DFT code (55 atoms): 639 s on 32 vCPUs (AMD EPYC).", "PBE0-D3(BJ) relaxations and vibrations, in the DFT code (28 atoms): 411 s on 16 vCPUs (AMD EPYC).", "single points in four functionals, with PBE0's charges and bond orders, in the DFT code (28 atoms): 557 s on 16 vCPUs (AMD EPYC).", "PBE0-D3(BJ) relaxations and vibrations, in the DFT code (27 atoms): 157 s on 8 vCPUs (AMD EPYC).", "single points in four functionals, with PBE0's charges and bond orders, in the DFT code (27 atoms): 99 s on 8 vCPUs (AMD EPYC).", "PBE0-D3(BJ) single points of the two unrelaxed fragments, in the DFT code (28 atoms): 71 s on 16 vCPUs (AMD EPYC)."]}